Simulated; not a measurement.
{"material": "amorphous Al₈₂Si₁₈ oxide", "nominal_atomic_percent": {"Al": 31.66, "O": 61.39, "Si": 6.95}, "how_its_cells_were_made": "The learned potential PET-MAD-S 1.6 cooled 6 melts of about 101 atoms (starting temperature 3100 to 3700 K) at 69 to 82 K/ps, with its pressure corrected to DFT's, to 45% of their starting temperature, and then to 300 K in a few ps. VASP, in r²SCAN+rVV10 without spin, then relaxed each glass's atoms and volume at 0 K. Springs kept the hot anions from pairing. So fast a quench leaves more disorder than a real glass has, and the composition may really crystallise or unmix.", "cell": "Number 5 of 6. One cell's values scatter about the glass's.", "atoms_in_the_cell": {"Al": 32, "O": 62, "Si": 7}, "structure": {"method": "A learned potential's quench, last relaxed in r²SCAN+rVV10 by our DFT code.", "cubic_cell_side_angstrom": 10.376, "positions_angstrom": {"Al": [[2.68, 7.25, 1.61], [0.02, 8.29, 3.17], [8.57, 3.11, 3.93], [5.74, 4.37, 5.21], [8.75, 0.03, 2.93], [4.33, 10.29, 5.73], [9.35, 3.76, 9.73], [5.71, 1.72, 10.23], [1.58, 4.9, 8.01], [7.14, 8.78, 4.29], [4.04, 9.05, 0.06], [4.28, 6.6, 8.49], [6.41, 1.38, 5.06], [1.68, 4.53, 0.45], [6.58, 4.79, 8.54], [0.13, 2.27, 1.86], [8.46, 0.81, 0.06], [0.14, 4.44, 5.4], [5.23, 6.57, 2.51], [6.74, 7.58, 9.07], [0.87, 10.15, 0.52], [6.81, 8.71, 1.16], [9.71, 5.02, 2.23], [9.6, 8.94, 8.47], [5.36, 7.35, 5.63], [3.03, 1.7, 0.94], [7.18, 0.16, 7.79], [0.6, 7.01, 6.21], [3.12, 5.61, 4.36], [1.63, 7.71, 9.3], [9.35, 6.93, 0.52], [2.06, 2.35, 6.47]], "O": [[0.79, 4.14, 9.34], [7.75, 7.51, 0.27], [1.99, 6.24, 0.31], [2.1, 8.82, 0.5], [8.67, 0.65, 7.02], [3.43, 7.28, 5.11], [10.24, 7.69, 9.65], [1.43, 1.21, 1.47], [1.98, 0.67, 9.54], [5.66, 6.07, 9.4], [4.67, 1.47, 4.73], [5.46, 5.98, 4.43], [7.51, 4.16, 9.98], [3.02, 3.3, 0.01], [9.51, 2.78, 5.6], [7.07, 1.03, 9.35], [3.4, 7.96, 9.09], [5.25, 7.4, 7.33], [3.08, 0.19, 7.02], [7.3, 0.28, 4.07], [8.15, 4.0, 2.26], [5.5, 9.02, 5.09], [5.95, 0.63, 6.63], [4.01, 3.97, 4.67], [9.55, 5.76, 6.15], [9.1, 3.01, 8.16], [1.46, 5.67, 5.01], [5.97, 5.24, 1.66], [9.55, 5.21, 0.44], [7.73, 8.94, 8.31], [1.45, 6.6, 7.73], [9.89, 6.83, 2.25], [6.29, 2.54, 1.25], [1.19, 3.87, 6.7], [3.09, 9.83, 4.53], [3.21, 2.61, 7.72], [9.76, 10.24, 9.76], [6.49, 7.98, 2.76], [9.38, 1.72, 3.1], [3.58, 2.4, 2.46], [1.85, 8.02, 2.97], [1.07, 9.15, 8.09], [9.72, 4.46, 3.89], [4.31, 7.89, 1.45], [7.76, 6.25, 8.06], [7.33, 7.36, 5.58], [5.31, 3.15, 9.17], [6.9, 3.07, 4.65], [6.02, 4.5, 6.89], [0.82, 3.91, 1.86], [2.14, 2.22, 4.76], [10.24, 9.67, 2.01], [4.34, 0.63, 0.31], [3.44, 5.94, 2.67], [8.88, 8.86, 3.87], [3.36, 5.02, 8.45], [5.79, 8.88, 10.05], [7.72, 10.25, 1.4], [0.9, 8.32, 5.07], [9.55, 7.95, 6.95], [9.4, 2.28, 0.45], [0.77, 1.32, 7.21]], "Si": [[3.55, 2.46, 4.03], [2.42, 8.43, 4.46], [3.77, 3.47, 8.91], [8.4, 6.83, 6.68], [6.9, 4.04, 1.19], [9.55, 1.98, 7.03], [1.83, 0.19, 8.03]]}}, "density": {"method": "The volume that VASP's r²SCAN+rVV10 gave after the learned potential's quench.", "known_error": "It was 4% from the measured density (root mean square) in 45 oxide glasses and dense films.", "g_per_cm3": 3.05}, "thermal_conductivity": {"method": "Calculated by the harmonic theory of Allen and Feldman, in r²SCAN+rVV10 without spin, by our plane-wave PAW DFT code. That relaxed the cell's atoms again at its volume, to 0.003 eV/Å, and found its force constants by perturbation theory, at 500 eV and Γ. They were interpolated to 4×4×4 wavevectors, with the long-ranged forces of the Born charges. A mode's diffusivity sums its couplings to the others by the heat flux, and we gave that sum's delta function a Gaussian's standard deviation of 1.5 meV, which is four spacings of the lower half of the modes. The modes have Bose–Einstein statistics, and the structure is frozen at every temperature. Anharmonicity, the long free paths of sound waves, any electrons' heat and a film's interfaces are left out.", "known_error": "It usually reads low, and it failed its check on films. For about 55 bulk oxide glasses at room temperature, it gave a median 0.8 of the measured value, and 0.65 to 1.1 for eight in ten. About a quarter of those were measured as diffusivities, which we multiplied by our own heat capacities. For 19 oxide and nitride films the median was 0.8 too, but that range was 0.5 to 1.6, and it predicted the changes between one laboratory's films no better than assuming none. In–Zn and In–Ga–Zn oxides read 0.45 to 0.75, and no oxide of Hf or Zr could be checked. Other temperatures are nearly unchecked, and the cold values can be much lower still, as Si₃N₄'s was at 100 K.", "cautions": ["Some of these results are doubtful; see the notes after them."], "at_300_k_w_per_m_k": 1.43, "along_x_y_and_z_at_300_k_w_per_m_k": [1.59, 1.38, 1.31], "by_temperature_w_per_m_k": {"100 K": 0.564, "150 K": 0.879, "200 K": 1.12, "250 K": 1.3, "300 K": 1.43, "400 K": 1.6, "500 K": 1.7, "600 K": 1.76}, "notes_on_the_results": {"cautions": ["In this cell, halving or doubling the Gaussian changes the value at 100 K by 11%."]}}, "dielectric_response": {"method": "Perturbation theory in r²SCAN+rVV10 by our DFT code, on a shifted 2×2×2 mesh, with the ions' part from the harmonic modes at Γ. One soft mode can dominate that part in a cell.", "known_error": "These weren't themselves checked against measurements. In 356 oxide cells both constants were a median 2% above those of a method in VASP, whose static constant erred by about 25% against measured oxides. That one was 1.6 to 1.8 times too high for five of nine films with much La or Zr, and only 0.4 to 0.6 of the four highest measured constants, those of Nb₂O₅, SrTa₂O₆, LaLuO₃ and a bismuth borate.", "electronic_dielectric_constant": 2.72, "static_dielectric_constant": 10.0, "mean_born_charges_e": {"Al": 2.79, "O": -1.8, "Si": 3.19}}, "run_times": ["r²SCAN+rVV10 relaxation, perturbation theory with a field and Allen–Feldman sums in our DFT code (101 atoms): 319 s on 16 vCPUs (AMD EPYC)."]}